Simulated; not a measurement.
{"formula": "C6H8CoO4", "space_group": "C2/c", "property": "vacancy", "of": {"defect": "Co vacancy", "charge": 0}, "method": {"name": "r²SCAN+rVV10 supercell, relaxed in a fixed cell", "program": "dft", "known_error": "In 25 pure metals the vacancy's energy was 0.3 eV from the measured one on average and up to 1.1 eV off, and five vacancies other than O's in compounds with a gap were 0.2 to 1.1 eV too low; no alloy or metallic compound was checked, and of magnetic compounds only two oxides, whose O vacancies were 0.3 and 0.9 eV too high."}, "notes": ["It is in a ferromagnetic supercell of 114 atoms that repeats every 10.9 Å.", "Only the neutral defect was calculated, though in a crystal with a gap a charged one may cost less.", "The remaining notes are on the crystal's structure and ground state.", "Without a U, the gap in r²SCAN+rVV10 of a compound with moments on an open d shell can be several times too narrow.", "r²SCAN+rVV10 can choose the wrong magnetic order, or give one to a crystal that really has none."], "caution": "Some of these results are doubtful; see the notes after them.", "values": {"formation_energy_with_its_atom_put_in_its_element_eV": 2.44, "the_same_with_no_atom_moved_eV": 2.96, "element_as": "ferromagnetic fcc Co (space group Fm-3m, lower in r²SCAN+rVV10 than its usual form)", "change_of_net_moment_muB": -1.0}, "structure": {"cell": {"a": 13.325, "b": 11.47, "c": 4.673, "beta": 109.17}, "sites": [["Co", "4e", 0, 0.0685, 0.25], ["H", "8f", 0.0775, 0.3452, 0.1387], ["H", "8f", 0.1156, 0.395, 0.8295], ["H", "8f", 0.1992, 0.4202, 0.2073], ["H", "8f", 0.2287, 0.2047, 0.2817], ["C", "8f", 0.1258, 0.1562, 0.8491], ["C", "8f", 0.1447, 0.3578, 0.0572], ["C", "8f", 0.2018, 0.2422, 0.0545], ["O", "8f", 0.099, 0.0672, 0.9729], ["O", "8f", 0.0936, 0.1755, 0.5695]], "relaxed_in": "r²SCAN+rVV10", "starting_structure": "a measured one from the Crystallography Open Database"}, "ground_state": {"method": "r²SCAN+rVV10", "program": "dft", "energy_above_hull_meV_per_atom": 110, "magnetic_order": "ferromagnetic", "kind_of_order_is_decided_in_this_method": false}, "notes_on_the_results": {"notes": ["In the unrelaxed cell, electrons or holes crowd the bands, for which our own rough estimate has taken 1.19 eV off. Without such corrections, relaxing gains 1.23 eV.", "Relaxing moves the nearest atoms: 6 O by 0.12 Å outwards on average.", "The crystal's gap in r²SCAN+rVV10 is 1.39 eV, and the vacancy leaves 4.0 empty states in it, about 0.4 eV above the valence band, and 1.0 empty states in it, about 1.0 eV above the valence band, and 2.0 holes in the valence band or near it. Further empty levels lie down to about 0.2 eV under the conduction band. Electrons or holes crowd the band of so small a cell, and an estimate of that, 0.48 eV, has been taken off the energy. Even so, the vacancy's energy can lie 0.5 eV from a lone one's.", "Many real oxides, nitrides and halides trap a hole on one or two anions beside a cation's vacancy, and a functional without exact exchange tends to spread it. So such a vacancy's empty levels may lie much deeper in the gap, and nothing here shows that it is a shallow acceptor.", "A learned potential (PET-OMat) gave DFT its first guess. It also pushed the atoms around this vacancy to look for other minima, and the lowest that it reached in that way led DFT to a higher form. Four further starting structures for DFT had a new bond between two of the vacancy's anions. Those gave no clearly lower form. Also relaxed: the same site from a pushed guess, 0.03 eV higher (its largest move is Co's 1.42 Å and its shortest new contact is Co–O at 2.19 Å).", "The crystal lies above a mixture that has elemental Co, so Co's chemical potential in it may be above the element's, which would raise the energy by as much.", "The remaining notes are on the crystal's structure and ground state.", "The magnetic order is undecided, since the lowest states are too close to rank with confidence."]}, "run_times": {"this_property": ["The learned potential PET-OMat, relaxations of a supercell with a vacancy (113 atoms, 1 defect position): 3.3 min on 16 vCPUs (Intel Xeon).", "r²SCAN+rVV10 relaxation in a fixed cell, 7 runs (9 k-points, spin-polarised): from 58 s (114 atoms, 6 steps) to 4.5 min (113 atoms, 26 steps) on 16 vCPUs, summing to 19 min.", "r²SCAN+rVV10 single point, 8 runs (spin-polarised): from 10 s (38 atoms, 27 k-points) to 61 s (113 atoms, 9 k-points) on 16 vCPUs, summing to 5.5 min.", "Together these used 7.3 vCPU-hours.", "Its runs, timed or not, include those on the perfect crystal, but not any shared ones behind its element's energy."]}}